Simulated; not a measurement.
{"formula": "Sc3GaO", "space_group": "P6_3/mmc", "property": "orbital make-up of the electronic states", "method": {"name": "r²SCAN, with Löwdin's projections of the states", "program": "our DFT code", "known_error": "In our tests on 61 crystals, our DFT code and VASP agreed within 0.05 eV on a centre and 1 point on a share nine times in ten, but another choice of orbitals often changes a share by 10 to 60% of itself, and typically moves a centre by 0.1 eV, or by 0.3 for an early metal's d and 0.7 for a metal's p."}, "notes": ["Our DFT code projects the states on free atoms' orbitals, made orthogonal by Löwdin's method, and our own script averages over energy, so counts and shares are approximate.", "A shell's centre is the mean energy of the middle 80% of its filled states, over all its element's atoms, and its marks are the means around their 10% and 90% points. Its count includes its share of the bonds, so a formally empty shell has one too.", "What a shell has below the lowest energy that is counted, as in the 2s bands of N, O and F, is left out, so its count can be short.", "Energies are from the Fermi level, and states are counted down to −12 eV, or −17 for Ga 4s. A shell may have gaps between its marks, so its centre is a mean and needn't be a level. Weight in a distant band can pull a mark far out, and the centre too.", "Densities of states are of both spins, and are converged to about 5%, except beside narrow peaks and in dips. Those at the Fermi level are averaged over about 0.1 eV, so beside a steep edge they take in its tail.", "The rest of the states lies in shells that aren't named, such as most elements' outer s, or in no orbital, as between the atoms. Most metals' empty p shells aren't projected on, so their neighbours' counts and shares take in part of that weight.", "The d shell of Sc is wide enough to take in part of the neighbours' states, so its weight in the filled states and at the Fermi level can be too high.", "The remaining notes are on the crystal's structure and ground state.", "r²SCAN can give a metal moments that are too large, or that the real one lacks, and can choose the wrong order."], "values": {"filled_shells": {"Sc 3d": {"electrons_per_atom": 1.8, "centre_eV": -2.22, "lower_mark_eV": -6.9, "upper_mark_eV": -0.3}, "Ga 4s": {"electrons_per_atom": 1.2, "centre_eV": -6.68, "lower_mark_eV": -7.8, "upper_mark_eV": -5.4}, "Ga 4p": {"electrons_per_atom": 2.9, "centre_eV": -2.21, "lower_mark_eV": -3.5, "upper_mark_eV": -1.3}, "O 2p": {"electrons_per_atom": 4.9, "centre_eV": -6.83, "lower_mark_eV": -7.8, "upper_mark_eV": -5.2}}, "states_at_the_fermi_level_per_eV_per_atom": 0.59, "mean_states_per_eV_per_atom_in_ranges_from_the_fermi_level": {"−1.5 to 0 eV": 0.42, "−0.3 to 0 eV": 0.45, "0 to 0.3 eV": 0.6, "0 to 1.5 eV": 0.89}, "shares_at_the_fermi_level_percent": {"Sc 3d": 86, "Ga 4p": 4, "O 2p": 2, "Ga 4s": 1, "the rest": 8}, "states_at_the_fermi_level_per_eV_per_atom_of_its_element": {"Sc 3d": 0.84, "Ga 4s": 0.017, "Ga 4p": 0.12, "O 2p": 0.052}}, "structure": {"cell": {"a": 6.114, "c": 5.132}, "sites": [["Sc", "6h", 0.8315, 0.663, 0.25], ["Ga", "2c", "1/3", "2/3", 0.25], ["O", "2a", 0, 0, 0]], "relaxed_in": "r²SCAN", "starting_structure": "a calculated one from the Alexandria database"}, "ground_state": {"method": "r²SCAN", "program": "our DFT code", "energy_above_hull_meV_per_atom": 28, "magnetic_order": "ferromagnetic"}, "notes_on_the_results": {"notes": ["Within 1.5 eV of the Fermi level the density of states, per eV and atom and averaged over about 0.1 eV, is highest (1.20) at +1.35 eV. Within 1.5 eV of the Fermi level it is lowest (0.29) at −0.35 eV.", "The remaining notes are on the crystal's structure and ground state.", "The crystal lies 28 meV per atom above another structure of this formula, one from OQMD in space group Pm-3m."]}, "run_times": {"this_property": ["Our DFT code, r²SCAN single point with density of states (10 atoms, 7×7×7 k-mesh, 13×13×13 k-mesh for the density of states, spin-polarised): 31 s on 16 vCPUs (AMD EPYC)."]}}